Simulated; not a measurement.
{"material": "amorphous SiO₂/largely crystalline HfO₂ with an oxide layer of 75% Dy and 25% Y", "family": "dipole layers between amorphous silica and largely crystalline hafnia", "design": {"dopant": "Y", "codopant": "Dy", "share": 75}, "added_cations_1e14_per_cm2": {"Dy": 5.44, "Y": 1.81}, "method": "Learned potentials made this structure. NEP89 quenched the two films, and PET-MAD relaxed them, and then, with every mass set to 25 u, melted the middle of the stack at 5000 K, held it at 3200 K for 4.5 ps, cooled it to 1400 K in 9 ps and then to 100 K, and relaxed it. r²SCAN in our DFT code at 500 eV (PAW, Γ point, dipole correction) then relaxed it for up to 12 steps, towards 0.12 eV/Å. Atoms tagged 0 stayed where the potentials put them, and those tagged 2 moved as one body. The undoped stacks' and crystalline oxides' values were calculated beforehand in our DFT code, with the same PAW files. A threshold shift is the vacuum step of a blank, which is the same stack with a layer of HfO₂, less this stack's. The learned potential is poor for open 4f shells, so it melted Y in place of Dy, and only the DFT relaxation tells the two apart. There Dy is trivalent, with its 4f electrons held in the core, so their levels are left out of the gap.", "check_against_measurements": "This method missed its check: for six elements, differences between mean shifts were 0.32 V off, where 0.25 was allowed and predicting no change gives 0.44. That supports a large change's direction, and not its size. The other quantities are unchecked. Measured with Dy alone, in other stacks: about −0.25 V from a 1 nm cap, of which an unknown share reached the interface (Van Elshocht et al., Journal of Vacuum Science and Technology B 27, 209, 2009). Measured with Y alone, in other stacks: −0.14 V for 0.1 nm of its oxide, and −0.22 V for 0.7 nm (Zheng et al., IEEE Transactions on Electron Devices, 2022).", "limits": "There is no silicon channel, gate metal or fixed charge, and the layer was put at the interface by hand. The potentials have no explicit long-range electrostatics. PET-MAD's energies favour large dipoles more than r²SCAN's do, so it probably exaggerates differences between layers. The slab's free faces can set its gap. The melt's height is fixed by an assumed volume for each oxide, which the added thickness mostly repeats.", "note": "This is one small glass. Its step scatters from glass to glass by 0.6 to 1.2 V, depending on the layer, so only the mean of many is a prediction. A state's shares are as our DFT code divides it among the atoms, and another division would give other shares.", "caution": "Some of these results are doubtful; see the notes after them.", "zero_of_the_shifts": "The blank only adds HfO₂ to HfO₂, which should shift nothing, yet its vacuum step lies 0.26 ± 0.05 V from that of the stack with no layer, for an unknown cause. So the zero of these shifts is unsure by about that much, and those from the blank were mostly more negative than the measured ones.", "threshold_shift_of_all_cells_V": {"mean": -0.321, "standard_error": 0.068, "cells": 128, "mean_from_the_stack_with_no_layer": -0.056}, "r2SCAN": {"vacuum_step_hafnia_less_silica_eV": -1.204, "slab_gap_eV": 4.38, "highest_filled_state_shares": {"Si": 0.01, "O": 0.95, "Hf": 0.01, "Dy": 0.02, "Y": 0.0}, "lowest_empty_state_shares": {"Si": 0.0, "O": 0.39, "Hf": 0.61, "Dy": 0.0, "Y": 0.0}, "threshold_shift_V": -0.591, "largest_force_left_eV_per_angstrom": 0.323, "dopants": {"Dy": {"effective_coordination_number": 4.85, "oxygen_bond_angstrom": 2.238, "share_of_its_oxygens_on_Si": 0.38, "share_of_its_oxygens_on_Hf": 0.58}, "Y": {"effective_coordination_number": 4.68, "oxygen_bond_angstrom": 2.199, "share_of_its_oxygens_on_Si": 0.4, "share_of_its_oxygens_on_Hf": 0.6}}, "Si_O_Si_bridges": 42, "oxygens_on_one_Si": 11, "O_O_bonds": 0}, "structure_from_the_learned_potentials": {"cell_angstrom": [10.5, 10.5, 29.0], "elements": "Si O O Si O O Si O O O O O O O O O O O Si Si O Si O O O O Si Si O O Si O O Si Si O Si O Si Si O O O O Si Si O O O O O O O Si Si O O O Si Si Si O O Si O O O Si O O O Si O O O O Hf O O O O Hf O O O O Hf O O O O O O Hf O Hf O O Hf O O O O Hf Hf Hf Hf Hf O Hf Hf Hf Hf O Hf Hf Hf O Hf O O O O Hf O Hf O O O O O O O O O O Hf O O Hf O Hf O O O Dy O O O Dy O O O Y Y O Dy Dy O Dy Dy O O O", "tags": "00100110100011011001000010011011101100100111100001101101110010010111010111121121111211222212122221221222112121112122112211122111221212221122211211111111111111111111", "positions_angstrom": [[9.808, 4.388, 5.931], [6.827, 3.411, 7.725], [9.86, 6.987, 12.02], [0.954, 9.727, 6.378], [6.502, 7.398, 5.382], [4.747, 6.89, 9.974], [2.977, 4.484, 9.12], [2.878, 5.903, 8.287], [8.58, 7.574, 9.73], [0.759, 0.532, 5.393], [5.803, 4.938, 5.934], [9.678, 7.114, 7.386], [4.633, 6.493, 12.58], [2.779, 9.772, 11.129], [9.866, 4.404, 7.546], [2.917, 8.35, 8.948], [3.618, 3.958, 16.396], [4.779, 7.23, 7.22], [6.358, 0.833, 6.366], [10.156, 10.324, 10.593], [8.28, 4.0, 5.537], [10.03, 7.358, 5.823], [0.396, 3.266, 5.438], [7.738, 0.859, 7.265], [6.669, 4.156, 10.124], [0.888, 8.255, 5.697], [6.811, 3.658, 6.128], [9.993, 7.177, 10.482], [0.892, 0.821, 10.366], [4.859, 0.7, 7.082], [10.466, 4.45, 9.048], [2.453, 7.158, 11.262], [7.82, 2.043, 11.237], [3.263, 0.778, 7.517], [5.839, 3.273, 9.017], [3.359, 4.791, 10.684], [3.914, 7.117, 8.563], [10.159, 9.804, 7.4], [6.33, 1.371, 11.162], [6.037, 6.415, 6.578], [4.265, 3.652, 8.544], [3.588, 3.805, 13.377], [5.784, 1.778, 9.649], [1.492, 3.82, 9.051], [3.83, 6.234, 11.232], [0.844, 1.93, 6.243], [7.196, 6.24, 7.736], [6.655, 10.052, 5.385], [10.175, 5.834, 5.256], [2.959, 1.833, 11.702], [0.164, 5.974, 9.644], [2.39, 1.992, 6.806], [0.484, 8.644, 10.224], [2.505, 0.806, 10.587], [7.415, 8.677, 5.78], [9.578, 10.097, 12.005], [9.389, 3.708, 9.983], [3.168, 0.954, 9.123], [9.21, 0.554, 7.912], [8.287, 7.394, 8.155], [3.98, 2.339, 12.915], [6.299, 2.237, 5.522], [8.869, 8.301, 5.135], [2.189, 8.473, 10.388], [10.222, 1.77, 7.443], [8.237, 4.482, 12.244], [6.259, 10.299, 11.427], [8.034, 3.63, 10.929], [7.6, 8.695, 7.422], [9.061, 0.189, 9.471], [2.43, 9.941, 7.046], [0.827, 7.203, 15.408], [4.753, 3.4, 18.974], [2.446, 6.813, 15.486], [6.267, 5.827, 20.127], [6.26, 9.073, 23.854], [4.694, 0.098, 15.545], [8.742, 8.638, 16.046], [2.762, 9.075, 23.855], [9.708, 5.384, 20.195], [0.632, 8.432, 14.382], [9.588, 9.017, 17.778], [10.016, 2.624, 19.731], [4.507, 6.67, 21.851], [2.542, 7.812, 19.264], [9.707, 0.77, 15.278], [4.505, 2.672, 23.427], [9.758, 6.634, 23.812], [1.008, 9.394, 22.042], [2.758, 3.821, 23.865], [5.991, 5.874, 15.596], [6.256, 1.379, 23.798], [2.78, 10.243, 16.167], [2.759, 0.01, 22.322], [1.001, 1.424, 21.842], [6.26, 0.01, 22.325], [4.504, 1.419, 21.842], [0.54, 0.076, 17.95], [9.76, 0.014, 22.328], [9.76, 9.077, 23.86], [8.192, 5.424, 18.02], [4.51, 9.392, 22.036], [8.009, 1.423, 21.846], [4.51, 7.926, 23.432], [0.985, 1.119, 19.663], [8.249, 1.455, 19.759], [1.006, 2.672, 23.432], [3.046, 4.292, 18.205], [6.253, 3.821, 23.855], [1.036, 6.575, 19.704], [8.082, 6.65, 19.619], [9.712, 4.064, 18.332], [8.011, 7.926, 23.433], [4.758, 0.702, 17.868], [6.257, 5.261, 22.331], [2.757, 5.261, 22.338], [4.438, 6.867, 19.775], [2.764, 0.309, 20.223], [1.009, 7.928, 23.437], [9.757, 1.382, 23.803], [2.793, 5.406, 20.232], [5.296, 8.6, 19.588], [7.184, 3.166, 15.785], [9.759, 5.264, 22.338], [8.012, 6.672, 21.85], [8.207, 1.682, 16.413], [9.736, 0.125, 20.264], [6.28, 0.641, 20.042], [8.009, 4.146, 22.045], [8.013, 9.395, 22.04], [10.135, 2.781, 16.892], [2.759, 6.633, 23.808], [8.22, 0.216, 18.131], [2.754, 1.379, 23.793], [1.008, 4.148, 22.05], [6.262, 6.63, 23.803], [6.219, 9.782, 18.31], [6.69, 0.312, 16.065], [4.504, 4.143, 22.04], [8.007, 2.675, 23.432], [9.756, 3.823, 23.864], [4.305, 1.558, 19.554], [4.27, 6.005, 17.993], [1.005, 6.675, 21.854], [7.817, 2.818, 18.335], [6.692, 7.902, 15.696], [10.341, 5.975, 15.096], [9.919, 7.803, 19.396], [7.611, 7.85, 13.613], [8.826, 5.957, 13.567], [5.203, 9.105, 14.307], [5.456, 2.205, 12.254], [5.079, 8.806, 16.894], [2.917, 8.287, 17.14], [5.882, 8.47, 12.417], [3.926, 1.335, 14.202], [9.36, 9.449, 14.032], [1.144, 1.241, 16.201], [0.664, 7.856, 16.966], [3.994, 5.372, 14.718], [6.237, 4.377, 17.278], [1.042, 5.096, 18.26], [7.612, 8.177, 18.337], [2.311, 2.36, 18.682]]}, "structure_after_r2SCAN": {"cell_angstrom": [10.5, 10.5, 29.0], "elements": "Si O O Si O O Si O O O O O O O O O O O Si Si O Si O O O O Si Si O O Si O O Si Si O Si O Si Si O O O O Si Si O O O O O O O Si Si O O O Si Si Si O O Si O O O Si O O O Si O O O O Hf O O O O Hf O O O O Hf O O O O O O Hf O Hf O O Hf O O O O Hf Hf Hf Hf Hf O Hf Hf Hf Hf O Hf Hf Hf O Hf O O O O Hf O Hf O O O O O O O O O O Hf O O Hf O Hf O O O Dy O O O Dy O O O Y Y O Dy Dy O Dy Dy O O O", "tags": "00100110100011011001000010011011101100100111100001101101110010010111010111121121111211222212122221221222112121112122112211122111221212221122211211111111111111111111", "positions_angstrom": [[9.808, 4.388, 5.931], [6.827, 3.411, 7.725], [9.813, 7.003, 12.119], [0.954, 9.727, 6.378], [6.502, 7.398, 5.382], [4.771, 6.883, 9.944], [2.971, 4.481, 9.11], [2.878, 5.903, 8.287], [8.575, 7.543, 9.744], [0.759, 0.532, 5.393], [5.803, 4.938, 5.934], [9.678, 7.114, 7.386], [4.752, 6.461, 12.502], [2.713, 9.78, 11.128], [9.866, 4.404, 7.546], [2.914, 8.345, 8.961], [4.384, 3.879, 16.183], [4.779, 7.23, 7.22], [6.358, 0.833, 6.366], [10.154, 10.315, 10.538], [8.28, 4.0, 5.537], [10.03, 7.358, 5.823], [0.396, 3.266, 5.438], [7.738, 0.859, 7.265], [6.641, 4.141, 10.121], [0.888, 8.255, 5.697], [6.811, 3.658, 6.128], [9.957, 7.131, 10.565], [0.877, 0.802, 10.225], [4.859, 0.7, 7.082], [10.446, 4.41, 9.057], [2.5, 7.159, 11.278], [7.761, 2.027, 11.255], [3.263, 0.778, 7.517], [5.827, 3.263, 9.006], [3.363, 4.796, 10.666], [3.914, 7.117, 8.563], [10.159, 9.804, 7.4], [6.326, 1.261, 11.103], [6.037, 6.415, 6.578], [4.265, 3.652, 8.544], [3.751, 3.785, 13.246], [5.76, 1.774, 9.638], [1.487, 3.815, 9.045], [3.868, 6.227, 11.203], [0.844, 1.93, 6.243], [7.196, 6.24, 7.736], [6.655, 10.052, 5.385], [10.175, 5.834, 5.256], [2.866, 1.843, 11.672], [0.104, 5.906, 9.735], [2.39, 1.992, 6.806], [0.47, 8.591, 10.248], [2.47, 0.798, 10.545], [7.415, 8.677, 5.78], [9.627, 10.169, 11.973], [9.36, 3.592, 9.92], [3.199, 0.946, 9.12], [9.21, 0.554, 7.912], [8.287, 7.394, 8.155], [3.926, 2.254, 12.884], [6.299, 2.237, 5.522], [8.869, 8.301, 5.135], [2.177, 8.455, 10.397], [10.222, 1.77, 7.443], [8.263, 4.508, 12.139], [6.35, 10.173, 11.189], [8.019, 3.589, 10.883], [7.6, 8.695, 7.422], [9.02, 0.156, 9.454], [2.43, 9.941, 7.046], [1.057, 6.868, 15.349], [5.049, 3.424, 18.767], [2.648, 6.392, 15.394], [6.534, 5.789, 19.746], [6.532, 9.059, 23.461], [4.865, 0.055, 15.367], [9.099, 8.462, 15.806], [3.034, 9.062, 23.463], [10.002, 5.331, 19.774], [1.049, 8.146, 14.372], [9.877, 8.965, 17.537], [10.308, 2.602, 19.283], [4.779, 6.656, 21.458], [2.826, 7.822, 18.998], [10.0, 0.498, 14.927], [4.777, 2.659, 23.035], [10.03, 6.62, 23.42], [1.281, 9.381, 21.65], [3.031, 3.807, 23.472], [6.552, 5.828, 15.207], [6.528, 1.366, 23.406], [3.031, 10.051, 15.998], [3.031, -0.004, 21.929], [1.273, 1.411, 21.45], [6.533, -0.003, 21.933], [4.777, 1.406, 21.449], [0.836, -0.004, 17.581], [10.032, 0.001, 21.936], [10.032, 9.064, 23.467], [8.5, 5.353, 17.626], [4.782, 9.379, 21.644], [8.281, 1.41, 21.453], [4.782, 7.913, 23.039], [1.287, 1.099, 19.234], [8.558, 1.455, 19.374], [1.278, 2.659, 23.04], [3.433, 4.275, 17.874], [6.526, 3.807, 23.462], [1.292, 6.549, 19.245], [8.359, 6.567, 19.236], [10.054, 4.008, 17.849], [8.284, 7.913, 23.04], [5.082, 0.751, 17.5], [6.529, 5.247, 21.939], [3.03, 5.248, 21.945], [4.734, 6.879, 19.423], [3.046, 0.301, 19.835], [1.282, 7.915, 23.045], [10.029, 1.368, 23.41], [3.073, 5.375, 19.816], [5.62, 8.6, 19.305], [7.663, 3.111, 15.302], [10.031, 5.25, 21.946], [8.284, 6.659, 21.458], [8.542, 1.532, 15.989], [10.026, 0.124, 19.87], [6.564, 0.65, 19.675], [8.282, 4.133, 21.652], [8.285, 9.382, 21.647], [10.452, 2.612, 16.483], [3.031, 6.62, 23.416], [8.524, 0.161, 17.786], [3.027, 1.365, 23.4], [1.28, 4.134, 21.658], [6.534, 6.617, 23.41], [6.509, 9.79, 18.027], [6.966, 0.171, 15.759], [4.776, 4.13, 21.647], [8.279, 2.661, 23.04], [10.028, 3.81, 23.472], [4.583, 1.566, 19.217], [4.47, 6.128, 17.586], [1.277, 6.662, 21.462], [8.095, 2.726, 17.874], [6.981, 7.962, 15.534], [10.45, 5.747, 15.042], [10.129, 7.798, 19.178], [7.763, 7.805, 13.475], [8.675, 5.718, 13.753], [5.341, 9.096, 14.094], [5.393, 1.865, 12.304], [5.302, 8.807, 16.662], [3.201, 8.09, 16.854], [6.076, 8.384, 12.26], [3.652, 1.34, 14.222], [9.746, 9.031, 13.774], [1.442, 1.061, 15.711], [0.932, 7.54, 16.93], [4.374, 5.315, 14.53], [6.621, 4.208, 16.857], [1.374, 4.97, 17.87], [7.858, 8.138, 17.988], [2.648, 2.356, 18.296]]}, "notes_on_the_results": {"known_limit": "Where our DFT code holds a lanthanide's 4f shell in the core, it uses pslibrary's PAW files with an added f projector. That projector was set by agreement with VASP, so a repeat in VASP isn't wholly independent. "}, "run_times": ["melt and quench of 2 cells with the learned potential PET-MAD, 64 runs (164 atoms): 2,912 to 4,964 s each on 4 vCPUs (AMD EPYC, Intel Xeon).", "r²SCAN relaxation in our DFT code, 128 runs (164 atoms): 131 to 1,145 s each on 16 vCPUs (AMD EPYC, Intel Xeon).", "HSE06 single point in our DFT code, 4 runs (164 atoms): 548 to 1,209 s each on 16 vCPUs (AMD EPYC, Intel Xeon)."]}